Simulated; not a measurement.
{"formula": "Hf3GeO8", "space_group": "I-42m", "property": "point defect", "of": {"defect": "Sb on Ge's site"}, "method": {"name": "HSE06 supercell at one k-point, with the atoms held where r²SCAN left them after a search in PBEsol, and corrected for its size", "program": "VASP 6.6.1, with our DFT code for the band gap and the permittivities, and pydefect 0.10.1 for the correction", "known_error": "Twenty donors' levels were 0.13 eV from measured ones on average, but the eight deeper than 0.1 eV were 0.3 off and the worst 1.2."}, "notes": ["Charges from +1 to −1 were calculated, in a supercell of 60 atoms whose images lie 9.5 Å apart. There, at one mean-value k-point, away from Γ, VASP relaxed eight defect structures with PBEsol, and then, with r²SCAN, the best at each charge that the defect held. A relaxation stops, often at its first step in the second functional, once it is predicted to gain under 4 meV more in the first or 8 meV in the second, and that gain is counted. One that runs out of steps may have up to 50 meV left. The size correction (after Kumagai and Oba) uses a static permittivity of 15 to 26 by axis.", "Only the nearest neighbours are listed, so longer bonds may be left out.", "The remaining notes are on the crystal's structure and ground state.", "The gap in r²SCAN is typically 20 to 30% too narrow, by our tests."], "caution": "Some of these results are doubtful; see the notes after them.", "values": {"host_band_gap_eV": 6.38, "stable_charges": [1, -1], "transition_levels": [{"charges": "+1/-1", "above_valence_band_eV": 4.05, "below_conduction_band_eV": 2.33}]}, "structure": {"cell": {"a": 4.984, "c": 10.442}, "sites": [["Hf", "2a", 0, 0, 0], ["Hf", "4d", 0, 0.5, 0.25], ["Ge", "2b", 0, 0, 0.5], ["O", "8i", 0.1966, 0.1966, 0.1599], ["O", "8i", 0.2148, 0.2148, 0.4113]], "relaxed_in": "r²SCAN", "starting_structure": "a calculated one from the Materials Project"}, "ground_state": {"method": "r²SCAN", "program": "our DFT code", "energy_above_hull_meV_per_atom": 12, "magnetic_order": "none"}, "notes_on_the_results": {"notes": ["VASP then ran HSE06 on three of the defect's structures and on the perfect cell, with the atoms held. Those are the states that were stable in r²SCAN or might become so, and the hybrid hasn't tested any other charge. The valence-band top is the perfect cell's highest level, moved by r²SCAN's step from its k-point to the true top, and the gap of 6.4 eV is HSE06's by our DFT code. These values leave out spin–orbit coupling, which narrows the ground state's gap by 0.04 eV.", "As the Fermi level rises through the gap, the defect's charge goes from +1 to −1. (+1/−1) lies 4.05 eV above the valence-band top and 2.33 eV below the conduction-band bottom. It takes more than one electron at once (negative U), and there the charge 0 lies 0.18 eV higher.", "Counting from the valence-band top, the study from r²SCAN's energies, in the same gap, has (+1/−1) at 4.02 eV.", "At a charge of +1, it has 4 O at 1.90 Å, where Ge had 4 O at 1.77 Å. At a charge of −1, it has 5 O at 2.12 to 2.58 Å, where Ge had 5 O at 1.77 to 2.71 Å.", "HSE06 often makes so wide a gap too narrow, by a few tenths of an eV or, in the widest, by over 2 eV, so levels may lie further from one edge or both than is given, and one just inside the true gap may be missed."]}, "run_times": {"this_property": ["Our DFT code, HSE06 single point with band energies (12 atoms, 75 k-points, bands at 6 k-points): 70 s on 16 vCPUs (AMD EPYC).", "Our DFT code, r²SCAN single point with band energies (12 atoms, 147 k-points, bands at 4 k-points): 12 s on 4 vCPUs (Intel Xeon Platinum 8259CL).", "Our DFT code, r²SCAN DFPT Γ-point phonons, permittivity and Born charges with their ground state (12 atoms, 75 k-points, further k-points of its own for the field's response): 65 s on 4 vCPUs (Intel Xeon 6975P-C).", "pydefect, finite-size charge corrections, 9 runs: 2 to 3 s each on 4 vCPUs, summing to 24 s.", "Its runs, timed or not, include those on the perfect crystal, and the semilocal search for the defect's structures."]}}